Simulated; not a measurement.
{"formula": "RuBrCl5", "space_group": "C2/c", "property": "Bader charges", "method": {"name": "r²SCAN+rVV10, with Bader's analysis of the density", "program": "our DFT code", "known_error": "In our tests on over 100 crystals, our DFT code's and VASP's mean charges of an element differed by 0.01 e in the median, and by about 0.3 e at most, in perchlorates, where our DFT code's match a calculation with all the electrons."}, "notes": ["Sites are numbered by element in the order of the structure's list, and are given only where an element's atoms differ by 0.05 e or more.", "A Bader charge is not an oxidation state: in a salt it's usually smaller, and in an alloy it also counts how the atoms share the space.", "Our own script averages the atoms' charges, and gives any maximum of the density on a bond between two like atoms of a non-metal or metalloid to those atoms.", "The remaining notes are on the crystal's structure and ground state.", "Without a U, the gap in r²SCAN+rVV10 of a compound with moments on an open d shell can be several times too narrow.", "r²SCAN+rVV10 can choose the wrong magnetic order, or give one to a crystal that really has none."], "caution": "The crystal's structure or ground state is in some doubt; see the notes after the results.", "structure": {"cell": {"a": 11.275, "b": 7.883, "c": 8.486, "beta": 109.84}, "sites": [["Ru", "4a", 0, 0, 0], ["Br", "4b", 0, 0.5, 0], ["Cl", "4e", 0, 0.1375, 0.25], ["Cl", "8f", 0.0961, 0.2469, 0.9446], ["Cl", "8f", 0.1949, 0.105, 0.6329]], "relaxed_in": "r²SCAN+rVV10", "starting_structure": "a calculated one from the Alexandria database"}, "values": {"mean_charges_e": {"Ru": 1.38, "Br": 0.21, "Cl": -0.32}, "charges_of_unlike_sites_e": {"Cl1": -0.37, "Cl2": -0.26, "Cl3": -0.35}, "mean_basin_volumes_Å3": {"Ru": 12.6, "Br": 31.9, "Cl": 26.6}}, "ground_state": {"method": "r²SCAN+rVV10", "program": "our DFT code", "energy_above_hull_meV_per_atom": 17, "magnetic_order": "antiferromagnetic"}, "notes_on_the_results": {"notes": ["The remaining notes are on the crystal's structure and ground state.", "The ground state leaves out spin–orbit coupling, which is strong on Ru, and can change or remove the moments, and with them the order and any gap."]}, "run_times": {"this_property": ["Our DFT code, r²SCAN+rVV10 single point with Bader charges (28 atoms, 72 k-points, spin-polarised): 65 s on 16 vCPUs (Intel Xeon)."]}}